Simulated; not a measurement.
{"formula": "La2NiRu2", "space_group": "Immm", "property": "Mössbauer parameters", "of": {"nucleus": "99Ru"}, "method": {"name": "r²SCAN", "program": "dft", "known_error": "In our tests its isomer shifts missed 11 measured ones by 0.06 mm/s on average, of a range of 1.9."}, "notes": ["The parameters are for atoms at rest. Velocities are for the γ ray of 89.4 keV. The coupling is eQVzz, for the excited level's tabulated quadrupole moment Q of +231 mb (Stone, IAEA, INDC(NDS)-0833, 2021).", "The isomer shift is against Ru metal, from the density at the nucleus by a straight line that is fitted to the measured shifts of 11 sites. Four of those are complex ions, which we calculated in salts of our own choice. We haven't compared this nucleus's calculated couplings with measured ones."], "values": {"sites": {"Ru": {"isomer_shift_mm_per_s": 0.24, "quadrupole_coupling_mm_per_s": -0.61, "Vzz_1e21_V_per_m2": -7.93, "asymmetry": 0.77, "Vzz_axis": "along a"}}}, "structure": {"cell": {"a": 4.622, "b": 4.904, "c": 9.283}, "sites": [["La", "4i", 0, 0, 0.3098], ["Ni", "2b", 0, 0.5, 0.5], ["Ru", "4g", 0, 0.252, 0]], "relaxed_in": "r²SCAN", "starting_structure": "a calculated one from the Alexandria database"}, "ground_state": {"method": "r²SCAN", "program": "dft", "energy_above_hull_meV_per_atom": 49, "magnetic_order": "none"}, "notes_on_the_results": {"notes": ["By Löwdin's projections, Ru's d orbitals hold 7.38 electrons, and dxy + dx²−y² − (dxz + dyz)/2 − dz² is −0.10, with z along the axis of Vzz. These counts move charge from anions to cations, so they compare only between sites with like neighbours, and to about 0.03 electron. A positive imbalance makes Vzz more positive, but uneven p orbitals, which aren't counted, often outweigh it."]}, "run_times": {"this_property": ["r²SCAN single point with electric field gradients (5 atoms, 3,888 k-points): 23 s on 16 vCPUs (AMD EPYC).", "r²SCAN single point with electric field gradients (5 atoms, 2,000 k-points): 40 s on 4 vCPUs (AMD EPYC).", "r²SCAN single point (5 atoms, 864 k-points): 28 s on 4 vCPUs (AMD EPYC).", "Together these used 11 vCPU-minutes."]}}